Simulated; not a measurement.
{"formula": "C6H7O3F", "space_group": "P1", "property": "relaxed structure and formation energy", "method": {"name": "r²SCAN+rVV10", "program": "dft", "known_error": "On molecular and organic crystals with hydrogen in our tests, none with a Hubbard U, it put 14 formation energies 0.1 eV per atom below their measured enthalpies, and made volumes 5% too small, on average. Its competing phases and elements may have used any of our builds. Put on one zero, their energies agreed within 0.13 meV per atom in nine of ten, but about one magnetic run in fifty ended in another state."}, "notes": ["A learned potential took the relaxation's first steps, and DFT finished it. No distortion of lower symmetry was looked for, except any that an order of spins or orbitals brings, so the crystal may be unstable against one.", "The hull is built from a list of measured and predicted phases of these elements, in the same method. Most of those were relaxed by a learned potential and then loosely by DFT, which in a few left the potential's cell as it was.", "The formation energy leaves out zero-point energy, which matters with so much hydrogen.", "The cohesive energy is relative to free atoms, and not to free molecules.", "An organic compound can lie far above the hull and still keep, since its bonds change only over high barriers.", "A label such as C1 counts that element's sites, in the structure's order.", "The formation energy is relative to graphite, H₂ molecules, O₂ molecules and F₂ molecules.", "In a crystal of molecules, the gap in r²SCAN+rVV10 was typically 35 to 45% narrower than by G₀W₀ in our tests."], "structure": {"cell": {"a": 5.076, "b": 5.162, "c": 5.999, "alpha": 68.4, "beta": 67.31, "gamma": 80.18}, "sites": [["C", "1a", 0, 0, 0], ["C", "1a", 0.0142, 0.7435, 0.4496], ["C", "1a", 0.2615, 0.1409, 0.7739], ["C", "1a", 0.3267, 0.753, 0.2686], ["C", "1a", 0.3555, 0.7049, 0.0188], ["C", "1a", 0.9917, 0.0282, 0.2497], ["H", "1a", 0.2393, 0.1719, 0.5919], ["H", "1a", 0.3109, 0.3346, 0.7804], ["H", "1a", 0.4682, 0.5106, -0.0005], ["H", "1a", 0.4998, 0.6604, 0.3406], ["H", "1a", 0.7993, 0.056, 0.9653], ["H", "1a", 0.8514, 0.1949, 0.3066], ["H", "1a", 0.9987, 0.7697, 0.626], ["O", "1a", 0.0769, 0.7118, 0.0155], ["O", "1a", 0.2899, 0.0542, 0.2198], ["O", "1a", 0.4895, 0.9345, 0.8027], ["F", "1a", 0.8423, 0.5253, 0.5167]], "relaxed_in": "r²SCAN+rVV10", "before_relaxation": {"source": "a measured one from the Crystallography Open Database", "space_group": "P1", "cell": {"a": 5.172, "b": 5.281, "c": 6.082, "alpha": 68.4, "beta": 67.5, "gamma": 80.74}, "sites": [["C", "1a", 0, 0, 0], ["C", "1a", 0.0081, 0.7474, 0.446], ["C", "1a", 0.2594, 0.1369, 0.7776], ["C", "1a", 0.315, 0.7555, 0.2691], ["C", "1a", 0.3426, 0.7093, 0.0227], ["C", "1a", 0.9913, 0.0273, 0.2465], ["H", "1a", 0.2377, 0.1677, 0.6151], ["H", "1a", 0.3057, 0.3047, 0.7791], ["H", "1a", 0.4327, 0.5377, 0.0071], ["H", "1a", 0.4707, 0.6697, 0.3351], ["H", "1a", 0.8257, 0.0367, 0.9751], ["H", "1a", 0.8677, 0.1807, 0.2931], ["H", "1a", 0.9967, 0.7717, 0.6001], ["O", "1a", 0.0697, 0.7177, 0.017], ["O", "1a", 0.284, 0.0506, 0.2193], ["O", "1a", 0.4801, 0.9328, 0.809], ["F", "1a", 0.8374, 0.536, 0.5087]]}}, "values": {"formation_energy_eV_per_atom": -0.374, "energy_above_hull_meV_per_atom": 404, "cohesive_energy_eV_per_atom": 4.61, "band_gap_eV": 5.41, "gap_is_direct": false, "least_direct_gap_eV": 5.48, "density_g_per_cm3": 1.8, "volume_Å3_per_atom": 7.93, "magnetic_order": "none", "dimensions_of_bonding": 0, "is_polar": true, "nearest_neighbours_Å": {"C–H": 1.09, "C–F": 1.39, "C–O": 1.42}, "neighbours": {"C1, C4 and C6": "1 H at 1.09 Å, 1 O at 1.45 to 1.48 Å and 2 C at 1.53 to 1.56 Å", "C2": "1 H at 1.09 Å, 1 F at 1.39 Å and 2 C at 1.53 and 1.54 Å", "C3": "2 H at 1.09 Å (111° apart), 1 O at 1.45 Å and 1 C at 1.53 Å (O–C–C 103°)", "C5": "1 H at 1.09 Å, 2 O at 1.42 Å and 1 C at 1.56 Å", "H1, H2, H3, H4, H5, H6 and H7": "1 C at 1.09 Å", "O1, O2 and O3": "2 C at 1.42 to 1.48 Å (87 to 105° apart)", "F": "1 C at 1.39 Å"}, "lowest_mixture_of_other_formulas": [{"formula": "H2O", "space_group": "R-3", "share_of_atoms": 0.353, "formation_energy_eV_per_atom": -1.067, "structure_is_from": "the Materials Project"}, {"formula": "C", "share_of_atoms": 0.353}, {"formula": "(H3O)F", "space_group": "Pnma", "share_of_atoms": 0.294, "formation_energy_eV_per_atom": -1.363, "structure_is_from": "the Materials Project"}], "energy_above_that_mixture_meV_per_atom": 404}, "measured": ["Measured at 150 K: a = 5.172 Å, b = 5.281 Å, c = 6.082 Å, α = 68.40°, β = 67.50° and γ = 80.74° (Karban et al., Organic & biomolecular chemistry, 2012; COD 7152130). The relaxed volume is 5.5% smaller. In the measured cell, the relaxed fractional coordinates put every atom but H within 0.06 Å of its measured place, and every H within 0.21 Å. A measured place of H is often rough, above all where it was found with X-rays, which hardly see H and put it too near the atom that it is bonded to.", "Measured: volume 8.39 Å³/atom (150 K, diffraction)."], "notes_on_the_results": {"notes": ["Its volume ends 6% smaller than in the measured structure from which it began. The calculation leaves out thermal and zero-point expansion.", "The strongest bonds, judged by their lengths, form separate C₆H₇O₃F groups, and the shortest contact between those is H–F at 2.26 Å. Between atoms other than H it is C–O at 2.97 Å.", "Another structure of this formula, a measured one (COD 7152128) in space group P2_12_12_1, made of separate C₆H₇O₃F molecules whose atoms are bonded differently, lies 29 meV per atom below the crystal. That structure has a formation energy of −0.403 eV per atom and 8.4 Å³ per atom, and is listed with 68 atoms in its primitive cell. On its own mesh of k-points, that structure's gap is 6.0 eV in r²SCAN+rVV10.", "The relaxed crystal is itself among the listed phases, and the Materials Project or the COD lists a sample in its space group.", "No moments survive from a start with parallel spins.", "The band gap is indirect, from the zone-boundary point k = (0.5, 0.5, 0.5) to the zone-boundary point k = (0.5, 0.5, 0). The least direct gap lies at the zone-boundary point k = (0.5, 0.5, 0). Here k is in the reciprocal axes of the conventional cell."]}, "run_times": {"relaxation_and_ground_state": ["r²SCAN+rVV10 single point (17 atoms, 72 k-points, spin-polarised): 11 s on 16 vCPUs (Intel Xeon).", "r²SCAN+rVV10 relaxation, 2 runs (17 atoms): 12 s (294 k-points, 2 steps) and 16 s (72 k-points, 15 steps) on 16 vCPUs (AMD EPYC).", "r²SCAN+rVV10 single point with band energies, 2 runs (17 atoms, 72 k-points): 4 s (bands at 15 k-points) and 7 s (bands at 198 k-points) on 16 vCPUs (AMD EPYC).", "Together these used 13 vCPU-minutes."]}}